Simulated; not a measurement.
{"formula": "PtSe", "space_group": "P4_2/m", "property": "infrared spectrum", "method": {"name": "r²SCAN, from the harmonic vibrations at Γ and the Born charges", "program": "dft", "known_error": "In our tests of r²SCAN on 200 measured infrared and Raman lines of 41 crystals, half of the frequencies were within 1.6% and nine in ten within 7%, soft ones worst, but no intensity was compared with a measurement."}, "notes": ["By symmetry, the optical modes are 5Ag + 6Bg + 5Eg, seen in Raman spectra alone; 5Au + 7Eu, seen in infrared spectra alone; and 5Bu, seen in neither.", "Only a few kinds of bond are examined in naming a mode's motion, so it may also stretch others.", "The lines are at their harmonic, transverse frequencies. Stability away from Γ wasn't calculated. Intensities are areas, averaged over directions and for a mole of the formula as it's written. A relative one has the largest as 100, and is null where symmetry forbids the line. Brackets give the direction of the field that is absorbed. Only the main shares of the kinetic energy are given.", "The values leave out spin–orbit coupling."], "caution": "Some of these results are doubtful; see the notes after them.", "structure": {"cell": {"a": 6.761, "c": 6.948}, "sites": [["Pt", "2c", 0, 0.5, 0], ["Pt", "2e", 0, 0, 0.25], ["Pt", "4j", 0.4707, 0.2573, 0], ["Se", "8k", 0.194, 0.3072, 0.2274]], "relaxed_in": "r²SCAN", "starting_structure": "a calculated one from the Open Quantum Materials Database"}, "values": {"infrared_active_lines": 12, "strongest_line_cm-1": 258, "its_intensity_km_per_mol": 20.3, "total_intensity_km_per_mol": 88.6, "highest_polar_longitudinal_frequency_cm-1": 261, "lines": [{"frequency_cm-1": 57, "symmetry": "Bg", "relative_intensity": null, "raman_active": true, "kinetic_energy": "Pt 99%"}, {"frequency_cm-1": 85, "symmetry": "Bg", "relative_intensity": null, "raman_active": true, "kinetic_energy": "Pt 98%"}, {"frequency_cm-1": 87, "symmetry": "Ag", "relative_intensity": null, "raman_active": true, "kinetic_energy": "Pt 97%"}, {"frequency_cm-1": 89, "symmetry": "Bu", "relative_intensity": null, "raman_active": false, "kinetic_energy": "Pt 66%, Se 34%"}, {"frequency_cm-1": 90, "symmetry": "Eu (⊥ c)", "relative_intensity": 16, "raman_active": false, "kinetic_energy": "Pt 98%"}, {"frequency_cm-1": 93, "symmetry": "Eg", "relative_intensity": null, "raman_active": true, "kinetic_energy": "Pt 71%, Se 29%"}, {"frequency_cm-1": 96, "symmetry": "Eu (⊥ c)", "relative_intensity": 87, "raman_active": false, "kinetic_energy": "Pt 87%"}, {"frequency_cm-1": 97, "symmetry": "Au (∥ c)", "relative_intensity": 42, "raman_active": false, "kinetic_energy": "Pt 98%"}, {"frequency_cm-1": 99, "symmetry": "Ag", "relative_intensity": null, "raman_active": true, "kinetic_energy": "Pt 75%, Se 25%"}, {"frequency_cm-1": 109, "symmetry": "Eg", "relative_intensity": null, "raman_active": true, "kinetic_energy": "Pt 75%, Se 25%"}, {"frequency_cm-1": 110, "symmetry": "Bg", "relative_intensity": null, "raman_active": true, "kinetic_energy": "Pt 74%, Se 26%"}, {"frequency_cm-1": 121, "symmetry": "Eu (⊥ c)", "relative_intensity": 8, "raman_active": false, "kinetic_energy": "Pt 86%"}, {"frequency_cm-1": 132, "symmetry": "Au (∥ c)", "relative_intensity": 1, "raman_active": false, "kinetic_energy": "Pt 79%, Se 21%"}, {"frequency_cm-1": 150, "symmetry": "Eu (⊥ c)", "relative_intensity": 10, "raman_active": false, "kinetic_energy": "Pt 95%"}, {"frequency_cm-1": 151, "symmetry": "Bu", "relative_intensity": null, "raman_active": false, "kinetic_energy": "Pt 95%"}, {"frequency_cm-1": 208, "symmetry": "Eg", "relative_intensity": null, "raman_active": true, "kinetic_energy": "Se 87%", "motion": "stretches Pt–Se"}, {"frequency_cm-1": 210, "symmetry": "Bu", "relative_intensity": null, "raman_active": false, "kinetic_energy": "Se 94%", "motion": "stretches Pt–Se"}, {"frequency_cm-1": 216, "symmetry": "Au (∥ c)", "relative_intensity": 15, "raman_active": false, "kinetic_energy": "Se 100%", "motion": "stretches Pt–Se"}, {"frequency_cm-1": 222, "symmetry": "Eg", "relative_intensity": null, "raman_active": true, "kinetic_energy": "Se 72%, Pt 28%", "motion": "stretches Pt–Se"}, {"frequency_cm-1": 223, "symmetry": "Ag", "relative_intensity": null, "raman_active": true, "kinetic_energy": "Se 80%, Pt 20%", "motion": "stretches Pt–Se"}, {"frequency_cm-1": 225, "symmetry": "Bu", "relative_intensity": null, "raman_active": false, "kinetic_energy": "Se 75%, Pt 25%", "motion": "stretches Pt–Se"}, {"frequency_cm-1": 229, "symmetry": "Bg", "relative_intensity": null, "raman_active": true, "kinetic_energy": "Se 74%, Pt 26%", "motion": "stretches Pt–Se"}, {"frequency_cm-1": 235, "symmetry": "Au (∥ c)", "relative_intensity": 8, "raman_active": false, "kinetic_energy": "Se 79%, Pt 21%", "motion": "stretches Pt–Se"}, {"frequency_cm-1": 237, "symmetry": "Eg", "relative_intensity": null, "raman_active": true, "kinetic_energy": "Se 87%", "motion": "stretches Pt–Se"}, {"frequency_cm-1": 244, "symmetry": "Eu (⊥ c)", "relative_intensity": 45, "raman_active": false, "kinetic_energy": "Se 92%", "motion": "stretches Pt–Se"}, {"frequency_cm-1": 249, "symmetry": "Bu", "relative_intensity": null, "raman_active": false, "kinetic_energy": "Se 93%", "motion": "stretches Pt–Se"}, {"frequency_cm-1": 252, "symmetry": "Bg", "relative_intensity": null, "raman_active": true, "kinetic_energy": "Se 98%"}, {"frequency_cm-1": 252, "symmetry": "Ag", "relative_intensity": null, "raman_active": true, "kinetic_energy": "Se 98%", "motion": "stretches Pt–Se"}, {"frequency_cm-1": 253, "symmetry": "Eu (⊥ c)", "relative_intensity": 5, "raman_active": false, "kinetic_energy": "Se 74%, Pt 26%", "motion": "stretches Pt–Se"}, {"frequency_cm-1": 258, "symmetry": "Ag", "relative_intensity": null, "raman_active": true, "kinetic_energy": "Se 94%", "motion": "stretches Pt–Se"}, {"frequency_cm-1": 258, "symmetry": "Eu (⊥ c)", "relative_intensity": 100, "raman_active": false, "kinetic_energy": "Se 70%, Pt 30%", "motion": "stretches Pt–Se"}, {"frequency_cm-1": 258, "symmetry": "Au (∥ c)", "relative_intensity": 99, "raman_active": false, "kinetic_energy": "Se 70%, Pt 30%", "motion": "stretches Pt–Se"}, {"frequency_cm-1": 269, "symmetry": "Bg", "relative_intensity": null, "raman_active": true, "kinetic_energy": "Se 99%", "motion": "stretches Pt–Se"}]}, "ground_state": {"method": "r²SCAN", "program": "dft", "energy_above_hull_meV_per_atom": 17, "magnetic_order": "none"}, "notes_on_the_results": {"notes": ["The second strongest line, at 258 cm⁻¹, is 99% as strong as the strongest, so a small error could make them change places.", "The Born charges, as means over directions and each element's atoms, are −1.12 for Pt and 1.12 for Se. A line's dipole needn't follow from the mean Born charges, since their principal values run from −2.95 to 0.68 for Pt and from 0.61 to 1.47 for Se.", "The remaining notes are on the crystal's structure and ground state.", "The ground state's band edges weren't searched for again with spin–orbit coupling, so its gap with that may be too wide.", "In r²SCAN, a gap as narrow as this crystal's is often half the real one, or less."]}, "run_times": {"this_property": ["r²SCAN DFPT Γ-point phonons, permittivity and Born charges with their ground state (16 atoms, 128 k-points, 432-point k-mesh for the density and further k-points of its own for the field's response): 7.8 min on 16 vCPUs (Intel Xeon)."]}}